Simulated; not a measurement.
{"formula": "Cr5Ir", "space_group": "P4/mmm", "property": "orbital make-up of the electronic states", "method": {"name": "r²SCAN, with Löwdin's projections of the states", "program": "our DFT code", "known_error": "In our tests on 61 crystals, our DFT code and VASP agreed within 0.05 eV on a centre and 1 point on a share nine times in ten, but another choice of orbitals often changes a share by 10 to 60% of itself, and typically moves a centre by 0.1 eV, or by 0.3 for an early metal's d and 0.7 for a metal's p."}, "notes": ["Our DFT code projects the states on free atoms' orbitals, made orthogonal by Löwdin's method, and our own script averages over energy, so counts and shares are approximate.", "A shell's centre is the mean energy of the middle 80% of its filled states, over all its element's atoms, and its marks are the means around their 10% and 90% points. Its count includes its share of the bonds, so a formally empty shell has one too.", "Energies are from the Fermi level, and states are counted down to −12 eV, or −17 for Cr 3d. A shell may have gaps between its marks, so its centre is a mean and needn't be a level. Weight in a distant band can pull a mark far out, and the centre too.", "Densities of states are of both spins, and are converged to about 5%, except beside narrow peaks and in dips. Those at the Fermi level are averaged over about 0.1 eV, so beside a steep edge they take in its tail.", "The rest of the states lies in shells that aren't named, such as most elements' outer s, or in no orbital, as between the atoms. Most metals' empty p shells aren't projected on, so their neighbours' counts and shares take in part of that weight.", "These states are calculated without spin–orbit coupling, which would split Ir 5d.", "The remaining notes are on the crystal's structure and ground state.", "r²SCAN puts the magnetic metals Cr, Fe and Co too low in energy beside many of their compounds, so one that has been made can seem unstable, most of all where that element is among its competing phases.", "r²SCAN can give a metal moments that are too large, or that the real one lacks, and can choose the wrong order.", "r²SCAN's large moments on Cr made several metals' volumes over 5% too large in our tests."], "structure": {"cell": {"a": 2.956, "c": 9.037}, "sites": [["Cr", "1a", 0, 0, 0], ["Cr", "2g", 0, 0, 0.3209], ["Cr", "2h", 0.5, 0.5, 0.164], ["Ir", "1d", 0.5, 0.5, 0.5]], "relaxed_in": "r²SCAN", "starting_structure": "a calculated one from the Alexandria database"}, "values": {"filled_shells": {"Cr 3d": {"electrons_per_atom": 5.0, "centre_eV": -2.63, "lower_mark_eV": -4.4, "upper_mark_eV": -1.2}, "Ir 5d": {"electrons_per_atom": 8.0, "centre_eV": -3.49, "lower_mark_eV": -5.4, "upper_mark_eV": -1.0}}, "states_at_the_fermi_level_per_eV_per_atom": 0.75, "mean_states_per_eV_per_atom_in_ranges_from_the_fermi_level": {"−1.5 to 0 eV": 0.65, "−0.3 to 0 eV": 0.6, "0 to 0.3 eV": 0.74, "0 to 1.5 eV": 1.21}, "shares_at_the_fermi_level_percent": {"Cr 3d": 66, "Ir 5d": 28, "the rest": 6}, "states_at_the_fermi_level_per_eV_per_atom_of_its_element": {"Cr 3d": 0.59, "Ir 5d": 1.23}}, "ground_state": {"method": "r²SCAN", "program": "our DFT code", "energy_above_hull_meV_per_atom": 100, "magnetic_order": "ferrimagnetic"}, "notes_on_the_results": {"notes": ["Within 1.5 eV of the Fermi level the density of states, per eV and atom and averaged over about 0.1 eV, is highest (2.23) at +1.40 eV. Within 1.5 eV of the Fermi level it is lowest (0.40) at −0.55 eV."]}, "run_times": {"this_property": ["Our DFT code, r²SCAN single point with density of states (6 atoms, 576 k-points, 3,872-point k-mesh for the density of states, spin-polarised): 24 s on 16 vCPUs (AMD EPYC)."]}}